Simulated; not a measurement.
{"formula": "Cr3Al8", "space_group": "C2/m", "property": "orbital make-up of the electronic states", "method": {"name": "r²SCAN, with Löwdin's projections of the states", "program": "our DFT code", "known_error": "In our tests on 61 crystals, our DFT code and VASP agreed within 0.05 eV on a centre and 1 point on a share nine times in ten, but another choice of orbitals often changes a share by 10 to 60% of itself, and typically moves a centre by 0.1 eV, or by 0.3 for an early metal's d and 0.7 for a metal's p."}, "notes": ["Our DFT code projects the states on free atoms' orbitals, made orthogonal by Löwdin's method, and our own script averages over energy, so counts and shares are approximate.", "A shell's centre is the mean energy of the middle 80% of its filled states, over all its element's atoms, and its marks are the means around their 10% and 90% points. Its count includes its share of the bonds, so a formally empty shell has one too.", "Energies are from the Fermi level, and states are counted down to −17 eV. A shell may have gaps between its marks, so its centre is a mean and needn't be a level. Weight in a distant band can pull a mark far out, and the centre too.", "Densities of states are of both spins, and are converged to about 5%, except beside narrow peaks and in dips. Those at the Fermi level are averaged over about 0.1 eV, so beside a steep edge they take in its tail.", "The rest of the states lies in shells that aren't named, such as most elements' outer s, or in no orbital, as between the atoms. Most metals' empty p shells aren't projected on, so their neighbours' counts and shares take in part of that weight.", "The remaining notes are on the crystal's structure and ground state.", "r²SCAN puts the magnetic metals Cr, Fe and Co too low in energy beside many of their compounds, so one that has been made can seem unstable, most of all where that element is among its competing phases.", "r²SCAN can give a metal moments that are too large, or that the real one lacks, and can choose the wrong order."], "values": {"filled_shells": {"Cr 3d": {"electrons_per_atom": 5.2, "centre_eV": -1.93, "lower_mark_eV": -4.2, "upper_mark_eV": -0.6}, "Al 3p": {"electrons_per_atom": 2.2, "centre_eV": -4.06, "lower_mark_eV": -8.3, "upper_mark_eV": -1.0}}, "states_at_the_fermi_level_per_eV_per_atom": 0.37, "mean_states_per_eV_per_atom_in_ranges_from_the_fermi_level": {"−1.5 to 0 eV": 0.59, "−0.3 to 0 eV": 0.37, "0 to 0.3 eV": 0.35, "0 to 1.5 eV": 0.37}, "shares_at_the_fermi_level_percent": {"Cr 3d": 51, "Al 3p": 34, "the rest": 15}, "states_at_the_fermi_level_per_eV_per_atom_of_its_element": {"Cr 3d": 0.68, "Al 3p": 0.17}}, "structure": {"cell": {"a": 8.903, "b": 3.834, "c": 9.802, "beta": 103.21}, "sites": [["Cr", "2a", 0, 0, 0], ["Cr", "4i", 0.0903, 0, 0.64], ["Al", "4i", 0.1839, 0, 0.2749], ["Al", "4i", 0.2723, 0, 0.9098], ["Al", "4i", 0.3674, 0, 0.5452], ["Al", "4i", 0.4555, 0, 0.1827]], "relaxed_in": "r²SCAN", "starting_structure": "a guess, made by putting other elements into another crystal's structure, and relaxing or resizing it with learned potentials"}, "ground_state": {"method": "r²SCAN", "program": "our DFT code", "energy_above_hull_meV_per_atom": 40, "magnetic_order": "antiferromagnetic"}, "repeats": [{"of": "the analysis of the shells", "report": ["Our own script projected VASP's r²SCAN states of our DFT code's structure on free atoms' orbitals, made orthogonal by Löwdin's method, so counts and shares are approximate.", "Filled states per atom, of the shells that this analysis covers, with their centre, and in brackets their mean energies around the 10% and the 90% mark: Cr 3d, 5.3 electrons at −1.94 eV (−4.19 to −0.64); Al 3p, 2.2 electrons at −4.08 eV (−8.32 to −0.96).", "Energies are from the Fermi level, and states are counted down to −17 eV. A shell may have gaps between its marks, and a little weight in a distant band can pull either one far out."]}, {"of": "the analysis of the Fermi level", "report": ["Our own script projected VASP's r²SCAN states of our DFT code's structure on free atoms' orbitals, made orthogonal by Löwdin's method, so counts and shares are approximate.", "States at the Fermi level, per eV and per atom of each element: Cr 3d 0.698 and Al 3p 0.176. So the states there are 51% Cr 3d, 34% Al 3p and 15% in other orbitals.", "All the states, of both spins, per eV and atom: 0.376 at the Fermi level. Below it they average 0.371 over 0.3 eV and 0.595 over 1.5 eV, and above it 0.346 and 0.368.", "Within 1.5 eV of the Fermi level, and averaged over about 0.1 eV, that density is highest (0.94) at −1.20 eV, and stays above half of that from −2.98 to −0.43 eV, which reaches beyond those 1.5 eV. It is lowest (0.28) at +0.80 eV."]}], "notes_on_the_results": {"notes": ["Within 1.5 eV of the Fermi level the density of states, per eV and atom and averaged over about 0.1 eV, is highest (0.94) at −1.20 eV. It stays above half of that from −2.98 to −0.43 eV, which reaches beyond those 1.5 eV. Within 1.5 eV of the Fermi level it is lowest (0.28) at +0.80 eV."]}, "run_times": {"this_property": ["Our DFT code, r²SCAN single point with density of states (22 atoms, 400 k-points, 2,592-point k-mesh for the density of states, spin-polarised): 2.2 min on 16 vCPUs (AMD EPYC)."]}}